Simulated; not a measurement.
{"formula": "Mg3TeO6", "space_group": "R-3", "property": "point defect", "of": {"defect": "interstitial H"}, "method": {"name": "HSE06 supercell at one k-point, with the atoms held where r²SCAN left them after a search in PBEsol, and corrected for its size", "program": "VASP 6.6.1, with our DFT code for the band gap and the permittivities, and pydefect 0.10.1 for the correction", "known_error": "This sort of defect wasn't checked systematically, but donors' levels deeper than 0.1 eV were 0.3 eV from measured ones on average, and anion vacancies' 0.5 eV."}, "notes": ["Charges from +1 to −1 were calculated, in a supercell of 80 atoms whose images lie 10.3 Å apart. There, at one mean-value k-point, away from Γ, VASP relaxed twelve defect structures with PBEsol, and then, with r²SCAN, the best at each charge that the defect held. A relaxation stops, often at its first step in the second functional, once it is predicted to gain under 4 meV more in the first or 8 meV in the second, and that gain is counted. One that runs out of steps may have up to 50 meV left. The size correction (after Kumagai and Oba) uses a static permittivity of 7.6 to 9.2 by axis.", "VASP then ran HSE06 on four of the defect's structures and on the perfect cell, with the atoms held. Those are the states that were stable in r²SCAN or might become so, and the hybrid hasn't tested any other charge. The valence-band top is the perfect cell's highest level, moved by r²SCAN's step from its k-point to the true top, and the gap of 5.1 eV is HSE06's by our DFT code. These values leave out spin–orbit coupling, which hardly changes the ground state's gap.", "Only its likeliest places were calculated, so a lower one may have been missed. Only the nearest neighbours are listed, so longer bonds may be left out.", "The remaining notes are on the crystal's structure and ground state.", "The gap in r²SCAN is typically 20 to 30% too narrow, by our tests."], "caution": "Some of these results are doubtful; see the notes after them.", "structure": {"cell": {"a": 8.6, "c": 10.323}, "sites": [["Mg", "18f", 0.0404, 0.2654, 0.2111], ["Te", "3a", 0, 0, 0], ["Te", "3b", 0, 0, 0.5], ["O", "18f", 0.025, 0.1857, 0.8844], ["O", "18f", 0.0291, 0.2017, 0.4006]], "relaxed_in": "r²SCAN", "starting_structure": "a calculated one from the Materials Project"}, "values": {"host_band_gap_eV": 5.1, "stable_charges": [1, -1], "transition_levels": [{"charges": "+1/-1", "above_valence_band_eV": 4.23, "below_conduction_band_eV": 0.87}]}, "ground_state": {"method": "r²SCAN", "program": "our DFT code", "energy_above_hull_meV_per_atom": 0, "magnetic_order": "none"}, "notes_on_the_results": {"notes": ["As the Fermi level rises through the gap, the defect's charge goes from +1 to −1. (+1/−1) lies 4.23 eV above the valence-band top and 0.87 eV below the conduction-band bottom. It takes more than one electron at once (negative U), and there the charge 0 lies 0.12 eV higher.", "Counting from the valence-band top, the study from r²SCAN's energies, in the same gap, has (+1/0) at 3.58 eV; (0/−1) unsettled at 4.96 eV. That study's energy at a charge of 0 isn't plain r²SCAN's, whose self-interaction tends to spread a carrier. The trapped electron's energy is taken from its orbital, as calculated in the same structure without that carrier. Not all of that study's levels are settled.", "At a charge of +1, it has 1 O at 0.99 Å. At a charge of −1, it has 1 O at 0.97 Å, and one O atom has moved 0.7 Å off its site.", "With self-interaction taken out, the study in r²SCAN traps an electron 1.52 eV from the conduction-band bottom, at a charge of 0. Methods can differ by half an eV or more on such a carrier, even on one structure.", "In r²SCAN the lowest state at a charge of −1 came from the proton's own structure, and lies 1.01 eV below the best from the other starting structures. From +1 to that state the H stays bonded to O, and one Te–O bond lengthens from 2.07 to 2.60 Å.", "HSE06 often makes so wide a gap too narrow, by a few tenths of an eV or, in the widest, by over 2 eV, so levels may lie further from one edge or both than is given, and one just inside the true gap may be missed.", "The remaining notes are on the crystal's structure and ground state.", "Learned potentials relaxed some other structures of this formula and put them higher, and DFT didn't calculate them, so one may still be lower."]}, "run_times": {"this_property": ["Our DFT code, r²SCAN single point (20 atoms, 54 k-points): 5 s on 4 vCPUs (AMD EPYC 9R45).", "Our DFT code, HSE06 single point with band energies (20 atoms, 3×3×3 k-mesh, bands at 2 k-points): 34 s on 16 vCPUs (AMD EPYC).", "Our DFT code, r²SCAN single point with band energies (20 atoms, 108 k-points, bands at 4 k-points): 10 s on 4 vCPUs (AMD EPYC).", "Our DFT code, r²SCAN DFPT Γ-point phonons, permittivity and Born charges with their ground state (20 atoms, 54 k-points, further k-points of its own for the field's response): 30 s on 16 vCPUs (AMD EPYC).", "pydefect, finite-size charge corrections, 21 runs: 2 to 4 s each on 4 vCPUs (AMD EPYC), summing to 55 s.", "Its runs, timed or not, include those on the perfect crystal, and the semilocal search for the defect's structures."]}}